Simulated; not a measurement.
{"fragment": "CH3C(CH3)C(CH3)CH3", "formula": "C6H12", "face": "Ru(10-11)", "about": "Part of a network of reactions for the thermal atomic layer deposition of Ru on itself. The slab was cut from the crystal at rev-vdW-DF2's lattice (a = 2.711, c = 4.276 Å), and is 6.5 Å thick, with its lowest 50% of atoms held. In rev-vdW-DF2 its surface energy is 10% above that of the lowest face that was tried, (0001). In rev-vdW-DF2's tests of this slab with Cl, CO and an adatom, a finer k-mesh than the energies' moved an energy of adsorption by up to 0.02 eV (1.0%), a wider cell (where the site was the same) by 0.008 eV (0.4%), and more held layers by 0.09 eV (4.8%), where the percentages are of those energies' mean size.", "method": "Plane-wave PAW DFT. rev-vdW-DF2 made the structures and vibrations, from starts that learned potentials proposed, and r²SCAN+rVV10, optB88-vdW and RPBE are single points on those structures. optB88-vdW is close kin to rev-vdW-DF2, so their agreement shows little, and RPBE has no dispersion, so it binds large fragments too weakly. A star marks what is adsorbed. Each fragment is alone in its cell on a clean face, where a film that grows is crowded and rough. Energies are electronic, with no zero-point energy unless they say so. The slab is Ru56, with its lowest 28 atoms held, in a cell of 0.93 nm² by 22.5 Å, with a dipole correction. Its k-mesh is 2×2 shifted for structures and 3×3 for energies, which are extrapolated from a Gaussian smearing of 0.2 eV. Each energy had a search for lower electronic states. rev-vdW-DF2's also tested for a magnet, and the other methods have spin only where it found one. Free molecules and solids were relaxed in rev-vdW-DF2 too, in cells and meshes of their own, and each method has one cutoff for them and the slab. Atoms count as bonded within 1.22 times the sum of their covalent radii plus 0.1 Å, and hollows of different stacking aren't told apart. Wavenumbers are with the slab held still, so by the reduced mass the stretch of a bond to one of its atoms is too low, by up to about half where that atom is much the lighter.", "search": "The learned potential PET-MAD relaxed 112 starts, which were made by docking it at random sites. It then tried 96 changes to the lowest. Another learned potential relaxed 144 more starts. DFT relaxed 5 of the proposed structures.", "known_errors": ["Against 9 binding energies of H, O and small molecules on Ru, Rh and Ir, derived from measurements, the mean absolute error was 0.33 eV (29% of the mean size) in rev-vdW-DF2, 0.49 (43%) in r²SCAN+rVV10, 0.33 (29%) in optB88-vdW and 0.29 (25%) in RPBE. In rev-vdW-DF2, all of them were too strong. RPBE's error is mostly that of NH₃ and two alkanes, which it binds too weakly or not at all. In rev-vdW-DF2, 7 differences between them of over 0.2 eV (0.61 on average) were 25% off, and 100% had the right sign. So rev-vdW-DF2 missed our pass mark (0.2 eV and 25%, with differences under 50% off and 85% right in sign). Trends between faces are barely tested. No measured case had a halogen, a precursor or a large ligand, or was on Mo or a compound.", "A random 75 early fragments were searched again, about three times as hard and from another seed. In rev-vdW-DF2 that found a state over 0.1 eV lower (3% of a mean formation energy) in 6 of them, by at most 0.8 eV. The larger ones among them had had about 50 to 65 starts on PET-MAD, where later ones have 112."], "adsorption_energy_eV": {"reaction": "CH3C(CH3)C(CH3)CH3(g) → CH3C(CH3)C(CH3)CH3*", "rev-vdW-DF2": -1.48, "r²SCAN+rVV10": -1.83, "optB88-vdW": -1.47, "RPBE": 0.26, "range": "2.09 eV, 166% of their mean size (0.36 eV without RPBE)", "signs": "differ, but only by RPBE's"}, "formation_energy_eV": {"reaction": "6 CH4(g) → CH3C(CH3)C(CH3)CH3* + 6 H2(g)", "rev-vdW-DF2": 3.0, "r²SCAN+rVV10": 3.22, "optB88-vdW": 2.99, "RPBE": 5.49, "range": "2.50 eV, 68% of their mean size (0.23 eV without RPBE)", "signs": "agree"}, "desorption": {"about": "Whole, by detailed balance with an ideal gas, assuming that every collision sticks with no barrier, on 15 sites a nm². It may react sooner. The adsorbate's atoms vibrate harmonically on a rigid slab, with imaginary modes and those under 50 cm⁻¹ raised to that, which understates the entropy of what is loosely bound.", "°C": [200, 300, 400], "rev-vdW-DF2_zero_point_change_on_adsorbing_eV": -0.04, "free_energy_of_adsorption_at_10_Pa_eV": {"rev-vdW-DF2": [-0.1, 0.19, 0.48], "r²SCAN+rVV10": [-0.46, -0.16, 0.13], "optB88-vdW": [-0.09, 0.2, 0.49]}, "log10_rate_constant_per_s": {"rev-vdW-DF2": [2.8, 5.6, 7.5], "r²SCAN+rVV10": [-0.9, 2.5, 4.8], "optB88-vdW": [2.9, 5.7, 7.5], "range": [3.8, 3.2, 2.7]}, "unbound_at_this_structure_or_too_weakly_bound_for_a_rate_in": ["RPBE"]}, "in_rev-vdW-DF2": {"bonded": "C to 1 Ru (×2)", "bonds_to_the_slab_Å": {"C5–Ru(s)": [2.24], "C10–Ru(s)": [2.22]}, "own_bonds_Å": {"C1–C5": 1.51, "C5–C6": 1.52, "C5–C10": 1.44, "C10–C11": 1.51, "C10–C15": 1.52}, "bader_charge_e": -0.17, "bader_charges_e": {"C1": -0.02, "C5": -0.09, "C6": 0.0, "C10": -0.09, "C11": -0.02, "C15": 0.01}, "work_function_eV": {"clean": 5.2, "with_it": 4.07}, "d_band_centre_of_the_bonded_atoms_when_clean_eV": -1.37, "largest_move_of_a_slab_atom_Å": 0.19, "wavenumbers_cm-1": "67 73 75 153 162 181 196 220 242 281 297 349 356 407 411 444 509 666 865 912 919 934 940 979 1014 1020 1113 1130 1210 1319 1325 1345 1351 1370 1376 1379 1408 1415 1417 1435 1465 1483 2580 2591 2859 2864 2880 2882 2904 2926 2963 2988 3030 3034", "poses_and_their_eV_above_it_on_the_structures_mesh": [["C to 1 Ru (×2)", 0.0], ["C to 1 Ru (×2)", 0.02], ["C to 1 Ru (×3); H to 1 Ru", 0.21]], "structure_Å": "C1 0.00 0.00 2.63; H2 -1.08 -0.14 2.49; H3 0.24 -0.26 3.68; H4 0.56 -0.81 2.06; C5 0.52 1.38 2.28; C6 1.97 1.51 2.70; H7 2.49 2.38 2.26; H8 2.54 0.61 2.42; H9 2.04 1.61 3.80; C10 -0.35 2.52 2.30; C11 0.20 3.89 2.63; H12 -0.37 4.70 2.10; H13 0.03 4.14 3.69; H14 1.28 4.00 2.43; C15 -1.79 2.40 2.76; H16 -1.84 2.44 3.86; H17 -2.39 3.25 2.38; H18 -2.30 1.48 2.43; Ru(s) 0.04 1.98 0.18"}, "run_times": ["a search for a fragment's poses with the learned potential PET-MAD (74 atoms): 529 s on 16 vCPUs (Intel Xeon).", "relaxations with a learned potential, and not DFT (74 atoms): 27 s on one shared H100.", "rev-vdW-DF2 relaxation of a slab, 6 runs (56 to 74 atoms): 27 to 129 s each on 16 vCPUs (AMD EPYC, Intel Xeon).", "rev-vdW-DF2 single point on a slab, with a search for lower electronic states, 3 runs (56 to 74 atoms): 19 to 251 s each on 16 vCPUs (AMD EPYC).", "r²SCAN+rVV10 single point on a slab, with a search for lower electronic states, 2 runs (56 to 74 atoms): 134 to 180 s each on 16 vCPUs (AMD EPYC, Intel Xeon).", "optB88-vdW single point on a slab, with a search for lower electronic states, 2 runs (56 to 74 atoms): 45 to 75 s each on 16 vCPUs (AMD EPYC, Intel Xeon).", "RPBE single point on a slab, with a search for lower electronic states, 2 runs (56 to 74 atoms): 65 to 69 s each on 16 vCPUs (Intel Xeon).", "rev-vdW-DF2 force constants of an adsorbate by finite differences in the DFT code, 3 runs (74 atoms): 452 to 997 s each on 16 vCPUs (AMD EPYC, Intel Xeon)."]}